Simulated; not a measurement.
{"formula": "Y3CuSn2", "space_group": "Pnma", "property": "relaxed structure and formation energy", "method": {"name": "r²SCAN", "program": "dft", "known_error": "On alloys and other crystals with few anions or none in our tests, it missed measured formation enthalpies by 0.05 eV per atom and volumes by 1.5% on average. Its competing phases and elements may have used any of our builds. Put on one zero, their energies agreed within 0.13 meV per atom in nine of ten, but about one magnetic run in fifty ended in another state."}, "notes": ["A learned potential took the relaxation's first steps, and DFT finished it. No distortion of lower symmetry was looked for, except any that an order of spins or orbitals brings, so the crystal may be unstable against one.", "The values with spin–orbit coupling rest on a further run, with no atom moved. All the others leave it out.", "The hull is built from a list of measured and predicted phases of these elements, in the same method. Most of those were relaxed by a learned potential and then loosely by DFT, which in a few left the potential's cell as it was.", "In our tests the cohesive energies of 22 transition metals missed by 0.4 eV per atom on average, and a compound carries its elements' errors in proportion.", "The states at the Fermi level are averaged over about 0.1 eV.", "A label such as Y1 counts that element's sites, in the structure's order.", "The formation energy is relative to hcp Y (ferromagnetic in r²SCAN, unlike the real metal; the moments lower that metal by about 40 meV per Y atom), fcc Cu and grey Sn.", "Our list of phases has no other structure of this formula, so none was compared.", "r²SCAN puts grey tin, the reference for Sn, about 0.1 eV per atom too far below white tin, the metal (against the real difference in Mehl et al., arXiv:2010.07168). So a metal's formation energy can be about 0.1 eV too high for each Sn atom, as our fit to measured intermetallics also finds, with a wide scatter. That changes its energy above the hull only where elemental Sn is a competing phase."], "structure": {"cell": {"a": 11.952, "b": 4.406, "c": 11.844}, "sites": [["Y", "4c", 0.0578, 0.25, 0.1257], ["Y", "4c", 0.2206, 0.25, 0.7963], ["Y", "4c", 0.374, 0.25, 0.0591], ["Cu", "4c", 0.1345, 0.25, 0.3582], ["Sn", "4c", 0.3099, 0.25, 0.4962], ["Sn", "4c", 0.4846, 0.25, 0.8155]], "relaxed_in": "r²SCAN", "before_relaxation": {"source": "a guess, made by putting other elements into a known structure and scaling its cell", "space_group": "Pnma", "cell": {"a": 11.881, "b": 4.397, "c": 11.97}, "sites": [["Y", "4c", 0.0591, 0.25, 0.124], ["Y", "4c", 0.2106, 0.25, 0.8036], ["Y", "4c", 0.3768, 0.25, 0.062], ["Cu", "4c", 0.1326, 0.25, 0.3646], ["Sn", "4c", 0.3103, 0.25, 0.4964], ["Sn", "4c", 0.4794, 0.25, 0.8156]]}}, "values": {"formation_energy_eV_per_atom": -0.73, "energy_above_hull_meV_per_atom": 27, "cohesive_energy_eV_per_atom": 4.53, "band_gap_eV": 0.0, "states_at_fermi_level_per_eV_per_atom": 0.58, "unenhanced_sommerfeld_coefficient_mJ_per_K2_per_mol_of_atoms": 1.36, "density_g_per_cm3": 6.05, "volume_Å3_per_atom": 25.98, "magnetic_order": "none", "formation_energy_with_spin_orbit_eV_per_atom": -0.732, "band_gap_with_spin_orbit_eV": 0.0, "states_at_fermi_level_with_spin_orbit_per_eV_per_atom": 0.57, "dimensions_of_bonding": 3, "is_polar": false, "nearest_neighbours_Å": {"Cu–Sn": 2.66, "Y–Cu": 2.9, "Y–Sn": 3.12}, "neighbours": {"Y1": "1 Cu at 2.90 Å, 5 Sn (2 at 3.12, 2 at 3.19 and 1 at 3.30 Å) and 7 Y at 3.86 to 4.10 Å", "Y2": "2 Cu at 2.90 Å, 5 Sn (4 at 3.12 to 3.25 and 1 at 3.71 Å) and 3 Y (1 at 3.61 and 2 at 3.74 Å)", "Y3": "5 Sn (2 at 3.15, 1 at 3.17 and 2 at 3.20 Å), 3 Cu (2 at 3.24 and 1 at 3.26 Å) and 4 Y (1 at 3.61, 2 at 3.74 and 1 at 3.86 Å)", "Cu": "3 Sn (1 at 2.66 and 2 at 2.67 Å) and 6 Y (3 at 2.90, 2 at 3.24 and 1 at 3.26 Å)", "Sn1": "1 Cu at 2.66 Å and 8 Y (7 at 3.12 to 3.30 and 1 at 3.71 Å)", "Sn2": "2 Cu at 2.67 Å (111° apart) and 7 Y at 3.12 to 3.19 Å"}, "lowest_mixture_of_other_formulas": [{"formula": "Y5Sn3", "space_group": "P6_3/mcm", "share_of_atoms": 0.615, "formation_energy_eV_per_atom": -0.866, "structure_is_from": "the Materials Project"}, {"formula": "YCuSn", "space_group": "F-43m", "share_of_atoms": 0.308, "formation_energy_eV_per_atom": -0.681, "structure_is_from": "our own calculations"}, {"formula": "YCu5", "space_group": "P6/mmm", "share_of_atoms": 0.077, "formation_energy_eV_per_atom": -0.194, "structure_is_from": "the Materials Project"}], "energy_above_that_mixture_meV_per_atom": 27}, "notes_on_the_results": {"notes": ["No lower state came from starting with parallel or opposed spins."]}, "run_times": {"relaxation_and_ground_state": ["The learned potential PET-MAD, first guess at the structure, which DFT may not use (24 atoms): 11 s on 4 vCPUs (Intel Xeon).", "r²SCAN single point (24 atoms, 20 k-points, spin-polarised): 1.8 min on 4 vCPUs (Intel Xeon).", "r²SCAN single point, 15 runs: from 7 s (24 atoms, 72 k-points, light settings) to 2.1 min (24 atoms, 72 k-points, spin-polarised, light settings) on 16 vCPUs, summing to 16 min.", "r²SCAN relaxation (24 atoms, 84 k-points, 5 steps): 41 s on 16 vCPUs (Intel Xeon).", "r²SCAN single point with band energies (24 atoms, 84 k-points, bands at 74 k-points): 33 s on 16 vCPUs (Intel Xeon).", "r²SCAN single point with density of states (24 atoms, 32 k-points, 256-point k-mesh for the density of states): 26 s on 16 vCPUs (Intel Xeon).", "r²SCAN+SOC single point with density of states (24 atoms, 32 k-points, 256-point k-mesh for the density of states): 1.8 min on 16 vCPUs (AMD EPYC).", "Together these used 5.3 vCPU-hours."]}}